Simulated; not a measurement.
{"formula": "SrIr2SnSb", "space_group": "P4/nmm", "property": "Mössbauer parameters", "of": {"nucleus": "193Ir"}, "method": {"name": "r²SCAN", "program": "dft", "known_error": "These runs use's own PAW data, which differ from the ground state's."}, "notes": ["Spin–orbit coupling is left out, which can move the gradients at and beside Ir, Sn and Sb. In our tests it moved some heavy elements' by next to nothing, and Bi's in Bi₂Se₃ by over half."], "values": {"sites": {"Ir1": {"isomer_shift_mm_per_s": -1.21, "quadrupole_splitting_mm_per_s": -0.91, "Vzz_1e21_V_per_m2": -5.89, "asymmetry": 0, "Vzz_axis": "along c"}, "Ir2": {"isomer_shift_mm_per_s": 0.2, "quadrupole_splitting_mm_per_s": -1.04, "Vzz_1e21_V_per_m2": -6.74, "asymmetry": 0, "Vzz_axis": "along c (towards a neighbouring Sb)"}}, "mean_isomer_shift_mm_per_s": -0.51}, "structure": {"origin_choice": 2, "cell": {"a": 4.441, "c": 11.115}, "sites": [["Sr", "2c", 0.25, 0.25, 0.2495], ["Ir", "2a", 0.75, 0.25, 0], ["Ir", "2c", 0.25, 0.25, 0.6343], ["Sn", "2b", 0.75, 0.25, 0.5], ["Sb", "2c", 0.25, 0.25, 0.8684]], "relaxed_in": "r²SCAN", "starting_structure": "a calculated one from the Open Quantum Materials Database"}, "ground_state": {"method": "r²SCAN", "program": "dft", "energy_above_hull_meV_per_atom": 17, "magnetic_order": "none"}, "notes_on_the_results": {"notes": ["The parameters are for atoms at rest. Velocities are for the γ ray of 73 keV. The splitting has the sign of eQVzz, for the ground level's tabulated quadrupole moment Q of +751 mb (Stone, IAEA, INDC(NDS)-0833, 2021). A site's number counts its element's sites in the structure's order.", "By Löwdin's projections in the DFT code, Ir1's d orbitals hold 8.21 electrons, and dxy + dx²−y² − (dxz + dyz)/2 − dz² is −0.18, with z along the axis of Vzz; Ir2's d orbitals hold 8.30 electrons, and dxy + dx²−y² − (dxz + dyz)/2 − dz² is +0.02, with z along the axis of Vzz. These counts move charge from anions to cations, so they compare only between sites with like neighbours, and to about 0.03 electron. A positive imbalance makes Vzz more positive, but uneven p orbitals, which aren't counted, often outweigh it.", "The isomer shift is against Ir metal, from the density at the nucleus by a straight line that is fitted to the measured shifts of 7 sites. So few sites make the known error itself unsure, and five of them are complex ions, which we calculated in salts of our own choice."]}, "run_times": {"this_property": ["r²SCAN single point with electric field gradients (10 atoms, 1,690 k-points): 59 s on 4 vCPUs (Intel Xeon).", "r²SCAN single point with electric field gradients on a coarser k-mesh as a check (10 atoms, 784 k-points): 34 s on 4 vCPUs (Intel Xeon).", "r²SCAN single point (10 atoms, 384 k-points): 25 s on 4 vCPUs (AMD EPYC).", "Together these used 7.9 vCPU-minutes."]}}